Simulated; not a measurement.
{"material": "amorphous Nd₂Zn₂O₅ on Si", "family": "amorphous insulators on silicon, germanium and other cubic channels", "design": {"channel": "Si", "host": "Nd", "guest": "Zn", "share": 0.5, "nitrogen": 0}, "what": "one periodic stack of amorphous Nd₂Zn₂O₅ and Si(001), with two interfaces", "formula": "Nd26Zn26O81Si88", "method": "A stack is periodic, with two abrupt interfaces on Si(001), and has no native oxide, interlayer, hydrogen or fixed charge. The insulator has just enough extra anions to take the electrons of the faces' cut bonds. The insulator was melted and quenched between the faces by the learned potential PET-MAD, with every mass set to 25 u, under restraints that keep the channel whole, its back bonds free of anions, the anions apart and the film unpolarised. Then r²SCAN relaxed it for up to about eight steps at one k-point, with the channel's inner planes held, and lined up the two sides by the potentials at their atoms. The insulator's edges are medians over 6 cells of the glass alone, which PET-MAD quenched and r²SCAN relaxed. They are from PBE0 with 1/ε∞ of exact exchange, in one snapshot of PET-MAD's zero-point and 300 K vibrations. The channel's edges are HSE06's at r²SCAN's lattice, with the valence edge raised as spin–orbit coupling raises r²SCAN's. The code is our DFT code, but for the channel's lattice and spin–orbit shift and the glass's ε∞, which are VASP's.", "check_against_measurements": {"summary": "This method failed its check, against internal photoemission from one group on 12 channels and photoemission from seven groups on silicon. Between channels, a change in the insulator's conduction edge over the channel's valence edge was 0.68 eV off (root mean square), where 0.5 was allowed and predicting no change gives 0.70. A change of insulator was 0.69 eV off for electrons, against 0.64, and 0.87 for holes, against 0.92. Without silica, both were about twice as far off as predicting no change. Against internal photoemission, the conduction edges of insulators other than silica lay 0.5 eV too low on silicon, on average, and 0.5 eV too high on germanium. Barriers for holes were 0.7 eV too high on average, and Al₂O₃'s and HfO₂'s on silicon 0.9 to 2.3 eV too high. Nine of the alloy channels weren't compared, SiGe among them. The channel's gap, which the barrier for electrons subtracts, is unchecked, as are the density, the permittivity and the bonds.", "properties": {}}, "known_limit": "Where our DFT code holds a lanthanide's 4f shell in the core, it uses pslibrary's PAW files with an added f projector. That projector was set by agreement with VASP, so a repeat in VASP isn't wholly independent.", "caveats": ["The potential feels no long-range field, and it sets where the ions near the interface end up, and so the interface's dipole. Melting eight pairs again in r²SCAN moved their mean barriers by up to 0.7 eV, and the standard errors leave that out.", "A stack has a gap if r²SCAN gives it over 0.3 eV at its one k-point. The others are averaged in, and the mean is unsound if they are the majority.", "The learned potential treated Nd as La. DFT has Nd with its 4f shell in the core, so the edges leave out any 4f levels.", "By our own rule, a cell is partly crystallised if its cations' strongest Bragg peak is over half a perfect crystal's. Glassy ones have 0.15 to 0.4 of it, and some lie between.", "The hybrid's gaps of these glasses can miss those of real films by about 2 eV either way. Silica's is 9.9 eV against a measured 8.9 (Afanas'ev and Stesmans, 2000)."], "this_stack": {"electron_barrier_ev": 1.122, "hole_barrier_ev": 2.081, "r2scan_gap_at_one_k_point_ev": 1.105}, "mean_of_all_stacks": {"electron_barrier_ev": 0.673, "hole_barrier_ev": 2.53, "percent_with_a_gap": 70.0}, "partly_crystallised": false, "strongest_bragg_peak_of_the_cations": 0.284, "mean_atom_of_the_channel_faces": {"bonds_to_insulator_anions": 2.0, "bonds_to_insulator_cations": 0.0, "bonds_along_the_face": 0.0, "share_with_under_four_bonds": 0.0}, "largest_force_left_ev_angstrom": 0.157, "quench_ps": 15.0, "structure_from_learned_potential": {"lattice_angstrom": [[10.88, 0.0, 0.0], [0.0, 10.88, 0.0], [0.0, 0.0, 32.328]], "sites_fractional": [["Si", 0.0085, 0.0323, 0.4252], ["Si", 0.2314, 0.232, 0.4185], ["Si", 0.9835, 0.4825, 0.4234], ["Si", 0.2828, 0.7556, 0.4234], ["Si", 0.4852, 0.9717, 0.4233], ["Si", 0.7719, 0.277, 0.4176], ["Si", 0.5279, 0.5219, 0.4185], ["Si", 0.7405, 0.7235, 0.4193], ["Si", 0.1256, 0.3788, 0.3797], ["Si", 0.3789, 0.1195, 0.3803], ["Si", 0.1227, 0.8718, 0.3862], ["Si", 0.3821, 0.6248, 0.3772], ["Si", 0.6288, 0.3789, 0.3763], ["Si", 0.8756, 0.1282, 0.3783], ["Si", 0.6301, 0.8719, 0.3803], ["Si", 0.8798, 0.6185, 0.3779], ["Si", 0.0022, 0.2527, 0.3365], ["Si", 0.2472, 0.9958, 0.3391], ["Si", 0.0033, 0.752, 0.3387], ["Si", 0.2511, 0.5011, 0.3371], ["Si", 0.4998, 0.2485, 0.3373], ["Si", 0.7498, 0.0003, 0.3375], ["Si", 0.5034, 0.7534, 0.336], ["Si", 0.7526, 0.5018, 0.3347], ["Si", 0.125, 0.125, 0.2945], ["Si", 0.375, 0.375, 0.2945], ["Si", 0.125, 0.625, 0.2945], ["Si", 0.375, 0.875, 0.2945], ["Si", 0.625, 0.125, 0.2945], ["Si", 0.875, 0.375, 0.2945], ["Si", 0.625, 0.625, 0.2945], ["Si", 0.875, 0.875, 0.2945], ["Si", 0.0, 0.0, 0.2524], ["Si", 0.25, 0.25, 0.2524], ["Si", 0.0, 0.5, 0.2524], ["Si", 0.25, 0.75, 0.2524], ["Si", 0.5, 0.0, 0.2524], ["Si", 0.75, 0.25, 0.2524], ["Si", 0.5, 0.5, 0.2524], ["Si", 0.75, 0.75, 0.2524], ["Si", 0.125, 0.375, 0.2103], ["Si", 0.375, 0.125, 0.2103], ["Si", 0.125, 0.875, 0.2103], ["Si", 0.375, 0.625, 0.2103], ["Si", 0.625, 0.375, 0.2103], ["Si", 0.875, 0.125, 0.2103], ["Si", 0.625, 0.875, 0.2103], ["Si", 0.875, 0.625, 0.2103], ["Si", 0.0, 0.25, 0.1683], ["Si", 0.25, 0.0, 0.1683], ["Si", 0.0, 0.75, 0.1683], ["Si", 0.25, 0.5, 0.1683], ["Si", 0.5, 0.25, 0.1683], ["Si", 0.75, 0.0, 0.1683], ["Si", 0.5, 0.75, 0.1683], ["Si", 0.75, 0.5, 0.1683], ["Si", 0.125, 0.125, 0.1262], ["Si", 0.375, 0.375, 0.1262], ["Si", 0.125, 0.625, 0.1262], ["Si", 0.375, 0.875, 0.1262], ["Si", 0.625, 0.125, 0.1262], ["Si", 0.875, 0.375, 0.1262], ["Si", 0.625, 0.625, 0.1262], ["Si", 0.875, 0.875, 0.1262], ["Si", 0.9995, 0.0012, 0.0825], ["Si", 0.2471, 0.2535, 0.0836], ["Si", 0.0001, 0.4997, 0.085], ["Si", 0.248, 0.7523, 0.0839], ["Si", 0.5008, 0.9996, 0.0852], ["Si", 0.7498, 0.2515, 0.0825], ["Si", 0.4989, 0.5018, 0.0825], ["Si", 0.7511, 0.7486, 0.0835], ["Si", 0.1243, 0.3816, 0.0409], ["Si", 0.3735, 0.1249, 0.0443], ["Si", 0.1212, 0.8734, 0.0402], ["Si", 0.3725, 0.6292, 0.041], ["Si", 0.6227, 0.3781, 0.0393], ["Si", 0.8811, 0.1296, 0.039], ["Si", 0.6259, 0.8755, 0.0424], ["Si", 0.8766, 0.6212, 0.0421], ["Si", 0.9842, 0.2798, 0.9968], ["Si", 0.267, 0.9857, 0.0021], ["Si", 0.0165, 0.7254, 0.999], ["Si", 0.229, 0.5265, 0.9987], ["Si", 0.513, 0.2275, 0.0012], ["Si", 0.7326, 0.0199, 0.0013], ["Si", 0.4785, 0.775, 0.0005], ["Si", 0.769, 0.4842, 0.9982], ["O", 0.0398, 0.1261, 0.7994], ["O", 0.7251, 0.5488, 0.9552], ["Nd", 0.5125, 0.6875, 0.8239], ["O", 0.3557, 0.874, 0.816], ["Nd", 0.0336, 0.7868, 0.49], ["Nd", 0.7295, 0.7664, 0.9303], ["Zn", 0.993, 0.5157, 0.6718], ["O", 0.7351, 0.3306, 0.8968], ["O", 0.1064, 0.6708, 0.5431], ["O", 0.0184, 0.3676, 0.5442], ["Nd", 0.1307, 0.9511, 0.8266], ["Nd", 0.9111, 0.4664, 0.7701], ["O", 0.7007, 0.7227, 0.5807], ["Nd", 0.9485, 0.4038, 0.9003], ["Zn", 0.4835, 0.7286, 0.6958], ["O", 0.7292, 0.1876, 0.6568], ["Nd", 0.2224, 0.6278, 0.6018], ["Zn", 0.6413, 0.4837, 0.9028], ["O", 0.3219, 0.7244, 0.7179], ["Nd", 0.3466, 0.8862, 0.9083], ["O", 0.6342, 0.4372, 0.8039], ["Zn", 0.4837, 0.8901, 0.6135], ["Zn", 0.3842, 0.5764, 0.4974], ["O", 0.0101, 0.6012, 0.6204], ["Zn", 0.78, 0.9503, 0.8232], ["Zn", 0.7049, 0.6283, 0.6854], ["O", 0.3443, 0.7949, 0.593], ["O", 0.2804, 0.2697, 0.4641], ["O", 0.0294, 0.5443, 0.4661], ["Nd", 0.8043, 0.344, 0.5182], ["Nd", 0.6076, 0.1595, 0.5958], ["O", 0.6793, 0.641, 0.8731], ["Zn", 0.9986, 0.7831, 0.9024], ["O", 0.4601, 0.0887, 0.7393], ["O", 0.8343, 0.9254, 0.7629], ["O", 0.7026, 0.2369, 0.4597], ["O", 0.2982, 0.4889, 0.5432], ["Zn", 0.2824, 0.8255, 0.763], ["Nd", 0.4881, 0.0454, 0.8124], ["O", 0.1237, 0.6273, 0.9827], ["Zn", 0.8013, 0.3137, 0.6891], ["O", 0.2615, 0.6937, 0.4688], ["Nd", 0.254, 0.5279, 0.7393], ["O", 0.158, 0.3825, 0.8801], ["Nd", 0.8759, 0.7861, 0.6092], ["O", 0.1151, 0.4676, 0.7943], ["O", 0.9049, 0.3399, 0.8315], ["O", 0.8573, 0.8532, 0.8681], ["O", 0.0458, 0.2533, 0.952], ["O", 0.2346, 0.0381, 0.9568], ["O", 0.2458, 0.1038, 0.8654], ["O", 0.8818, 0.8543, 0.5379], ["O", 0.5257, 0.7423, 0.9544], ["O", 0.9574, 0.0164, 0.4721], ["O", 0.1595, 0.1714, 0.6474], ["Zn", 0.8715, 0.1795, 0.7958], ["Zn", 0.4646, 0.4049, 0.826], ["Nd", 0.4921, 0.2387, 0.4801], ["O", 0.5232, 0.0157, 0.4695], ["Zn", 0.1125, 0.5032, 0.5205], ["O", 0.7594, 0.4742, 0.7105], ["Zn", 0.9438, 0.4478, 0.5945], ["O", 0.4599, 0.412, 0.7219], ["Nd", 0.1795, 0.6129, 0.8465], ["O", 0.2913, 0.4641, 0.9582], ["O", 0.5447, 0.9626, 0.5605], ["O", 0.8526, 0.6697, 0.7854], ["O", 0.482, 0.3565, 0.6141], ["O", 0.5488, 0.6009, 0.6545], ["O", 0.2617, 0.4841, 0.6588], ["Nd", 0.2574, 0.238, 0.9252], ["O", 0.5432, 0.8818, 0.6714], ["O", 0.959, 0.9984, 0.6821], ["Zn", 0.4455, 0.0283, 0.6873], ["O", 0.2198, 0.2935, 0.7296], ["O", 0.1557, 0.8217, 0.8843], ["O", 0.9557, 0.3555, 0.6504], ["O", 0.1205, 0.1342, 0.4317], ["O", 0.8175, 0.7622, 0.6832], ["Nd", 0.1822, 0.2794, 0.8176], ["Zn", 0.721, 0.778, 0.7646], ["Zn", 0.4497, 0.4466, 0.6637], ["O", 0.3824, 0.8653, 0.4342], ["Zn", 0.7228, 0.3199, 0.8361], ["O", 0.4699, 0.4614, 0.46], ["O", 0.8055, 0.7743, 0.4604], ["O", 0.8738, 0.3805, 0.9829], ["Zn", 0.1997, 0.3269, 0.6673], ["O", 0.7864, 0.9749, 0.6192], ["O", 0.3627, 0.5446, 0.805], ["Nd", 0.6432, 0.1417, 0.914], ["O", 0.1585, 0.9511, 0.7502], ["O", 0.886, 0.249, 0.7399], ["O", 0.4682, 0.2415, 0.9536], ["Zn", 0.6069, 0.4806, 0.7461], ["O", 0.4815, 0.4224, 0.8862], ["O", 0.572, 0.3204, 0.5368], ["Nd", 0.5874, 0.5498, 0.582], ["O", 0.189, 0.9442, 0.5026], ["Nd", 0.9955, 0.7935, 0.7353], ["Zn", 0.8947, 0.0266, 0.5353], ["Zn", 0.3983, 0.2561, 0.7427], ["O", 0.7228, 0.1285, 0.83], ["O", 0.7998, 0.164, 0.5532], ["O", 0.7536, 0.9798, 0.9531], ["Zn", 0.3839, 0.3467, 0.5648], ["O", 0.1301, 0.7431, 0.7931], ["O", 0.9403, 0.7725, 0.9587], ["O", 0.6331, 0.6226, 0.4331], ["O", 0.0395, 0.5817, 0.7212], ["Nd", 0.0739, 0.1247, 0.7235], ["O", 0.505, 0.6867, 0.5218], ["O", 0.3246, 0.1814, 0.5525], ["Zn", 0.8368, 0.6797, 0.8437], ["O", 0.0443, 0.0646, 0.5671], ["O", 0.399, 0.2537, 0.8049], ["O", 0.5962, 0.6694, 0.7425], ["Nd", 0.1425, 0.1502, 0.5132], ["O", 0.6241, 0.8674, 0.8088], ["O", 0.9688, 0.6094, 0.8792], ["O", 0.3708, 0.8787, 0.9888], ["O", 0.3724, 0.6815, 0.8831], ["O", 0.7751, 0.4593, 0.576], ["O", 0.5118, 0.0083, 0.8867], ["Nd", 0.3659, 0.8687, 0.5245], ["Zn", 0.3856, 0.5393, 0.9159], ["Nd", 0.746, 0.9821, 0.69], ["O", 0.8793, 0.3743, 0.4367], ["Nd", 0.6736, 0.8303, 0.5203], ["O", 0.6294, 0.1303, 0.9928], ["Zn", 0.2812, 0.1329, 0.6083], ["Nd", 0.9415, 0.1404, 0.622], ["O", 0.4279, 0.068, 0.6316]]}, "structure_after_r2scan": {"lattice_angstrom": [[10.88, 0.0, 0.0], [0.0, 10.88, 0.0], [0.0, 0.0, 32.328]], "sites_fractional": [["Si", 0.0098, 0.0261, 0.4233], ["Si", 0.2275, 0.2308, 0.4199], ["Si", 0.9727, 0.4837, 0.4219], ["Si", 0.2821, 0.7539, 0.4241], ["Si", 0.4799, 0.9744, 0.4236], ["Si", 0.7675, 0.277, 0.418], ["Si", 0.5255, 0.5187, 0.4191], ["Si", 0.7358, 0.7234, 0.4211], ["Si", 0.1226, 0.379, 0.381], ["Si", 0.3756, 0.1217, 0.3805], ["Si", 0.123, 0.8682, 0.3856], ["Si", 0.3803, 0.6227, 0.3779], ["Si", 0.6272, 0.3784, 0.3761], ["Si", 0.8733, 0.1272, 0.3789], ["Si", 0.6277, 0.8734, 0.3817], ["Si", 0.8725, 0.6208, 0.3774], ["Si", 0.0008, 0.2518, 0.3369], ["Si", 0.2466, 0.9949, 0.3388], ["Si", 0.0016, 0.7503, 0.3383], ["Si", 0.2493, 0.4997, 0.3373], ["Si", 0.4988, 0.2478, 0.3371], ["Si", 0.7484, 0.9995, 0.3377], ["Si", 0.5026, 0.7526, 0.3367], ["Si", 0.7503, 0.501, 0.3342], ["Si", 0.125, 0.125, 0.2945], ["Si", 0.375, 0.375, 0.2945], ["Si", 0.125, 0.625, 0.2945], ["Si", 0.375, 0.875, 0.2945], ["Si", 0.625, 0.125, 0.2945], ["Si", 0.875, 0.375, 0.2945], ["Si", 0.625, 0.625, 0.2945], ["Si", 0.875, 0.875, 0.2945], ["Si", 0.0, 0.0, 0.2524], ["Si", 0.25, 0.25, 0.2524], ["Si", 0.0, 0.5, 0.2524], ["Si", 0.25, 0.75, 0.2524], ["Si", 0.5, 0.0, 0.2524], ["Si", 0.75, 0.25, 0.2524], ["Si", 0.5, 0.5, 0.2524], ["Si", 0.75, 0.75, 0.2524], ["Si", 0.125, 0.375, 0.2103], ["Si", 0.375, 0.125, 0.2103], ["Si", 0.125, 0.875, 0.2103], ["Si", 0.375, 0.625, 0.2103], ["Si", 0.625, 0.375, 0.2103], ["Si", 0.875, 0.125, 0.2103], ["Si", 0.625, 0.875, 0.2103], ["Si", 0.875, 0.625, 0.2103], ["Si", 0.0, 0.25, 0.1683], ["Si", 0.25, 0.0, 0.1683], ["Si", 0.0, 0.75, 0.1683], ["Si", 0.25, 0.5, 0.1683], ["Si", 0.5, 0.25, 0.1683], ["Si", 0.75, 0.0, 0.1683], ["Si", 0.5, 0.75, 0.1683], ["Si", 0.75, 0.5, 0.1683], ["Si", 0.125, 0.125, 0.1262], ["Si", 0.375, 0.375, 0.1262], ["Si", 0.125, 0.625, 0.1262], ["Si", 0.375, 0.875, 0.1262], ["Si", 0.625, 0.125, 0.1262], ["Si", 0.875, 0.375, 0.1262], ["Si", 0.625, 0.625, 0.1262], ["Si", 0.875, 0.875, 0.1262], ["Si", 0.0003, 0.0009, 0.0819], ["Si", 0.249, 0.2509, 0.0834], ["Si", 0.0019, 0.4982, 0.0851], ["Si", 0.2468, 0.753, 0.0842], ["Si", 0.5016, 0.9985, 0.0847], ["Si", 0.7496, 0.2503, 0.0818], ["Si", 0.4992, 0.5013, 0.0826], ["Si", 0.7499, 0.7491, 0.0836], ["Si", 0.1264, 0.3788, 0.0408], ["Si", 0.375, 0.1224, 0.0432], ["Si", 0.1228, 0.8733, 0.0391], ["Si", 0.3698, 0.6285, 0.0421], ["Si", 0.6218, 0.3774, 0.0384], ["Si", 0.8796, 0.1267, 0.0376], ["Si", 0.6228, 0.8716, 0.0409], ["Si", 0.8759, 0.6204, 0.0434], ["Si", 0.9856, 0.2791, 0.9967], ["Si", 0.273, 0.9811, 0.0003], ["Si", 0.0138, 0.7231, 0.9998], ["Si", 0.229, 0.5264, 0.9985], ["Si", 0.5119, 0.2275, 0.9994], ["Si", 0.7278, 0.0172, 1.0], ["Si", 0.4745, 0.7672, 0.9991], ["Si", 0.773, 0.4831, 0.999], ["O", 0.0391, 0.127, 0.8007], ["O", 0.7337, 0.5489, 0.9558], ["Nd", 0.5183, 0.663, 0.8317], ["O", 0.335, 0.9033, 0.8168], ["Nd", 0.0339, 0.7891, 0.4906], ["Nd", 0.7305, 0.7593, 0.9312], ["Zn", 0.0058, 0.4983, 0.6704], ["O", 0.7324, 0.3233, 0.8975], ["O", 0.1051, 0.6524, 0.5414], ["O", 0.001, 0.3528, 0.5394], ["Nd", 0.1237, 0.9477, 0.8256], ["Nd", 0.918, 0.4604, 0.7685], ["O", 0.6982, 0.7124, 0.5818], ["Nd", 0.9488, 0.3998, 0.8989], ["Zn", 0.4821, 0.7241, 0.6954], ["O", 0.7252, 0.1617, 0.6605], ["Nd", 0.2283, 0.6112, 0.5973], ["Zn", 0.647, 0.4786, 0.9058], ["O", 0.3258, 0.7183, 0.7218], ["Nd", 0.3298, 0.9118, 0.9014], ["O", 0.62, 0.4401, 0.8076], ["Zn", 0.4697, 0.8856, 0.6138], ["Zn", 0.3886, 0.5784, 0.4988], ["O", 0.0162, 0.5783, 0.6179], ["Zn", 0.7716, 0.9392, 0.8239], ["Zn", 0.7053, 0.615, 0.6876], ["O", 0.3378, 0.7874, 0.5905], ["O", 0.2735, 0.2617, 0.4666], ["O", 0.0169, 0.5588, 0.4625], ["Nd", 0.7898, 0.3113, 0.5212], ["Nd", 0.5993, 0.1518, 0.5994], ["O", 0.6893, 0.6357, 0.8752], ["Zn", 0.9954, 0.7777, 0.9031], ["O", 0.4599, 0.0875, 0.7392], ["O", 0.8211, 0.9104, 0.7616], ["O", 0.6918, 0.2362, 0.4591], ["O", 0.3607, 0.4985, 0.5542], ["Zn", 0.2784, 0.822, 0.7651], ["Nd", 0.4956, 0.0382, 0.8101], ["O", 0.1197, 0.6242, 0.9837], ["Zn", 0.7891, 0.2997, 0.6915], ["O", 0.2629, 0.6934, 0.4699], ["Nd", 0.2533, 0.5257, 0.7421], ["O", 0.154, 0.3788, 0.8798], ["Nd", 0.8791, 0.7499, 0.6083], ["O", 0.1153, 0.4643, 0.7955], ["O", 0.8974, 0.3429, 0.8307], ["O", 0.8513, 0.8448, 0.8693], ["O", 0.0471, 0.2562, 0.9516], ["O", 0.2372, 0.0424, 0.9566], ["O", 0.2272, 0.1031, 0.8701], ["O", 0.8929, 0.8405, 0.541], ["O", 0.5249, 0.7101, 0.9558], ["O", 0.9633, 0.0005, 0.4698], ["O", 0.1556, 0.1674, 0.6551], ["Zn", 0.8689, 0.1789, 0.7967], ["Zn", 0.4531, 0.3974, 0.8301], ["Nd", 0.4835, 0.2358, 0.4806], ["O", 0.5112, 0.0201, 0.4705], ["Zn", 0.0555, 0.5027, 0.5181], ["O", 0.7509, 0.4593, 0.7143], ["Zn", 0.927, 0.434, 0.5932], ["O", 0.4514, 0.4109, 0.7245], ["Nd", 0.1827, 0.6096, 0.8482], ["O", 0.2955, 0.4743, 0.9572], ["O", 0.5452, 0.9586, 0.562], ["O", 0.8529, 0.6594, 0.7853], ["O", 0.4959, 0.3436, 0.618], ["O", 0.5494, 0.5945, 0.654], ["O", 0.2633, 0.4773, 0.6597], ["Nd", 0.2512, 0.2417, 0.9253], ["O", 0.5422, 0.8796, 0.6704], ["O", 0.9578, 0.9998, 0.6869], ["Zn", 0.4452, 0.0284, 0.6867], ["O", 0.2192, 0.2899, 0.7348], ["O", 0.1469, 0.8201, 0.8824], ["O", 0.9318, 0.3509, 0.649], ["O", 0.1177, 0.1314, 0.4314], ["O", 0.8257, 0.7443, 0.6809], ["Nd", 0.1809, 0.2748, 0.8186], ["Zn", 0.7117, 0.7668, 0.7674], ["Zn", 0.4524, 0.4409, 0.6653], ["O", 0.3788, 0.8665, 0.434], ["Zn", 0.7182, 0.3234, 0.8365], ["O", 0.4686, 0.4562, 0.4609], ["O", 0.7994, 0.7701, 0.4632], ["O", 0.8771, 0.3807, 0.9831], ["Zn", 0.2166, 0.3178, 0.6724], ["O", 0.8221, 0.9527, 0.6178], ["O", 0.3581, 0.5409, 0.8071], ["Nd", 0.6395, 0.1372, 0.9138], ["O", 0.1415, 0.9373, 0.7513], ["O", 0.894, 0.2484, 0.7407], ["O", 0.4662, 0.2417, 0.9516], ["Zn", 0.6003, 0.4759, 0.749], ["O", 0.4831, 0.4647, 0.8855], ["O", 0.5686, 0.2871, 0.54], ["Nd", 0.5779, 0.5446, 0.5821], ["O", 0.1867, 0.9356, 0.5059], ["Nd", 0.9891, 0.7819, 0.738], ["Zn", 0.8917, 0.0039, 0.5589], ["Zn", 0.3986, 0.2529, 0.7459], ["O", 0.7212, 0.1212, 0.829], ["O", 0.7992, 0.1539, 0.5648], ["O", 0.7426, 0.9731, 0.9516], ["Zn", 0.3911, 0.3281, 0.5691], ["O", 0.1298, 0.7342, 0.7942], ["O", 0.9348, 0.7678, 0.9595], ["O", 0.6293, 0.6205, 0.4331], ["O", 0.0422, 0.5733, 0.72], ["Nd", 0.075, 0.119, 0.727], ["O", 0.5088, 0.6982, 0.5191], ["O", 0.3057, 0.1802, 0.5541], ["Zn", 0.8432, 0.6715, 0.844], ["O", 0.0565, 0.0722, 0.5752], ["O", 0.3961, 0.2443, 0.809], ["O", 0.5972, 0.6618, 0.7407], ["Nd", 0.1323, 0.1347, 0.5132], ["O", 0.6141, 0.851, 0.8121], ["O", 0.9739, 0.6014, 0.8803], ["O", 0.3741, 0.8742, 0.9832], ["O", 0.3724, 0.7033, 0.8821], ["O", 0.7652, 0.4567, 0.5698], ["O", 0.502, 0.0241, 0.8831], ["Nd", 0.373, 0.8692, 0.5241], ["Zn", 0.4034, 0.5783, 0.9236], ["Nd", 0.7524, 0.955, 0.6869], ["O", 0.8735, 0.3741, 0.4381], ["Nd", 0.6804, 0.8257, 0.5242], ["O", 0.6292, 0.1313, 0.9908], ["Zn", 0.2515, 0.1151, 0.6076], ["Nd", 0.9434, 0.1379, 0.6305], ["O", 0.4091, 0.0608, 0.631]]}, "definitions": "The barrier for holes is the channel's valence edge less the insulator's, and that for electrons is the insulator's conduction edge less the channel's. By our own rule, the glass's valence edge passes over one filled level for every 20 anions, which in oxides usually puts it 0.2 to 0.7 eV under the highest, and with nitrogen can put it further. Its conduction edge passes over up to as many empty levels that are spread over fewer than ten atoms.", "run_times": ["r²SCAN and HSE06 on the channel's crystal in our DFT code (8 atoms): 26 s on 16 vCPUs (Intel Xeon).", "melt, quench and vibrations of the glass with PET-MAD, 6 runs (108 atoms): 2,023 to 2,777 s each on 4 vCPUs (AMD EPYC).", "r²SCAN relaxation of the glass in our DFT code, 6 runs (108 atoms): 214 to 611 s each on 16 vCPUs (AMD EPYC, Intel Xeon).", "levels of the glass in our DFT code, once with HSE06 and twice with dielectric-dependent PBE0, 6 runs (108 atoms): 543 to 643 s each on 16 vCPUs (Intel Xeon).", "melt and quench of the insulator on the channel with PET-MAD, 10 runs (221 atoms): 904 to 1,437 s each on 16 vCPUs (AMD EPYC).", "r²SCAN relaxation of the stack in our DFT code, 10 runs (221 atoms): 202 to 456 s each on 16 vCPUs (AMD EPYC, Intel Xeon)."]}